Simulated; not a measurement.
{"material": "amorphous SiO₂/largely crystalline HfO₂ with an oxide layer of 75% P and 25% Ti", "family": "dipole layers between amorphous silica and largely crystalline hafnia", "design": {"dopant": "P", "codopant": "Ti", "share": 25}, "added_cations_1e14_per_cm2": {"P": 5.44, "Ti": 1.81}, "method": "Learned potentials made this structure. NEP89 quenched the two films, and PET-MAD relaxed them, and then, with every mass set to 25 u, melted the middle of the stack at 5000 K, held it at 3200 K for 4.5 ps, cooled it to 1400 K in 9 ps and then to 100 K, and relaxed it. r²SCAN at 500 eV (PAW, Γ point, dipole correction) then relaxed it for up to 12 steps, towards 0.12 eV/Å. Atoms tagged 0 stayed where the potentials put them, and those tagged 2 moved as one body. The undoped stacks' and crystalline oxides' values were calculated beforehand in the DFT code, with the same PAW files. A threshold shift is the vacuum step of a blank, which is the same stack with a layer of HfO₂, less this stack's. Each film's order is measured by the strongest Bragg peak of its outermost 12 cations, which is 1 in a perfect crystal. With only that many atoms, even a glass has a sizeable peak by chance. They are mostly atoms that are held during the melt, so either film can be less ordered nearer the layer. A cell counts only if a chain of bonds to oxygen joins the silica to the hafnia. By our own rule, a bond is within 1.25 times the sum of two covalent radii, or 3.1 Å for Ag, Cd, Hg, Tl, Pb, Bi and Po. This test wasn't applied to the blank's cells, or to those of the check against measurements. In trials with P alone, no chain of bonds joined the silica to the hafnia in 3 of 16 cells. The shift of such a cell is that of two separate faces with the oxide between them, and not of a bonded gate stack.", "check_against_measurements": "This method missed its check: for six elements, differences between mean shifts were 0.32 V off, where 0.25 was allowed and predicting no change gives 0.44. That supports a large change's direction, and not its size. The other quantities are unchecked. No measured shift was compared for P. Measured with Ti alone, in other stacks: about +0.25 V for 1 nm of its oxide (Maeng et al., Applied Physics Letters 96, 082905, 2010).", "limits": "There is no silicon channel, gate metal or fixed charge, and the layer was put at the interface by hand. The potentials have no explicit long-range electrostatics. PET-MAD's energies favour large dipoles more than r²SCAN's do, so it probably exaggerates differences between layers. The slab's free faces can set its gap. The melt's height is fixed by an assumed volume for each oxide, which the added thickness mostly repeats.", "zero_of_the_shifts": "The blank only adds HfO₂ to HfO₂, which should shift nothing, yet its vacuum step lies 0.26 ± 0.05 V from that of the stack with no layer, for an unknown cause. So the zero of these shifts is unsure by about that much, and those from the blank were mostly more negative than the measured ones.", "threshold_shift_of_all_cells_V": {"mean": -0.419, "standard_error": 0.09, "cells": 112, "mean_from_the_stack_with_no_layer": -0.178}, "r2SCAN": {"vacuum_step_hafnia_less_silica_eV": 1.12, "slab_gap_eV": 2.304, "highest_filled_state_shares": {"O": 0.96, "Si": 0.0, "Hf": 0.04, "Ti": 0.0, "P": 0.0}, "lowest_empty_state_shares": {"O": 0.21, "Si": 0.0, "Hf": 0.05, "Ti": 0.74, "P": 0.0}, "threshold_shift_V": -2.147, "largest_force_left_eV_per_angstrom": 0.113, "dopants": {"P": {"effective_coordination_number": 3.94, "oxygen_bond_angstrom": 1.534, "share_of_its_oxygens_on_Si": 0.22, "share_of_its_oxygens_on_Hf": 0.65}, "Ti": {"effective_coordination_number": 3.93, "oxygen_bond_angstrom": 1.839, "share_of_its_oxygens_on_Si": 0.0, "share_of_its_oxygens_on_Hf": 0.88}}, "strongest_Bragg_peak_of_the_outermost": {"Hf": 1.0, "Si": 0.6}, "fewest_bonds_to_cut_to_part_the_films": 5, "Si_O_Si_bridges": 45, "oxygens_on_one_Si": 6, "O_O_bonds": 0}, "structure_from_the_learned_potentials": {"cell_angstrom": [10.5, 10.5, 30.0], "elements": "O Si O Si O O O O O O Si O Si O O O O Si O Si O O O Si O O Si O O O O Si Si Si O O Si O Si O O O O O O O Si Si Si O Si O Si Si O Si O O O O Si O Si Si O O O O O O Si O O Hf O O O O O O O Hf O O Hf O O Hf Hf Hf Hf O O O O O Hf O O O O O Hf O Hf Hf Hf O Hf O Hf Hf O O O Hf O Hf Hf O O O O Hf O O O O O O Hf O O Hf O O Hf O O Hf Hf O O O O O O Ti P P P O O O P O P O O O O O O O O O P Ti O O O", "tags": "100011000101101101011011100110011111000111001110001001111000010000000100112112122211122211122211212112212121122112112112212212222112221121122211111111111111111111111111111", "positions_angstrom": [[1.463, 3.581, 9.852], [8.499, 0.38, 6.441], [6.005, 5.307, 8.033], [9.253, 5.872, 6.976], [10.057, 10.482, 18.887], [6.73, 3.9, 10.186], [2.183, 1.842, 8.222], [8.112, 10.235, 7.884], [0.698, 2.908, 6.301], [6.116, 9.118, 9.461], [9.8, 2.844, 7.148], [9.486, 5.629, 10.566], [1.027, 2.081, 9.318], [5.594, 0.103, 7.415], [3.009, 3.488, 11.866], [9.11, 1.288, 11.109], [1.512, 9.627, 7.89], [6.745, 8.602, 10.852], [10.091, 1.973, 8.485], [8.965, 6.982, 9.82], [4.216, 3.994, 9.571], [7.318, 10.379, 5.429], [6.814, 1.083, 9.687], [2.85, 4.221, 10.388], [7.458, 9.888, 11.568], [7.854, 5.862, 6.144], [1.434, 7.113, 6.127], [10.403, 9.8, 12.37], [2.763, 8.291, 9.876], [1.994, 0.681, 5.861], [9.397, 4.352, 7.514], [10.232, 8.254, 11.893], [0.0, 0.838, 11.795], [10.433, 3.227, 13.814], [9.291, 7.121, 12.676], [5.769, 8.069, 12.024], [5.011, 2.874, 6.226], [5.503, 6.865, 5.926], [4.252, 7.87, 5.934], [7.482, 7.241, 10.418], [1.136, 7.495, 11.897], [1.056, 1.039, 10.565], [9.069, 6.907, 8.239], [4.816, 9.271, 5.218], [9.777, 8.297, 10.329], [2.688, 5.793, 10.65], [6.748, 3.712, 11.805], [2.5, 8.381, 8.282], [2.096, 2.129, 6.617], [8.59, 2.023, 6.418], [2.514, 7.304, 11.133], [5.71, 4.23, 5.645], [5.738, 3.947, 8.909], [9.264, 5.524, 12.184], [5.303, 4.11, 12.514], [7.547, 0.963, 11.127], [10.393, 4.573, 12.852], [1.685, 7.072, 7.746], [0.053, 6.23, 6.008], [9.991, 10.393, 6.135], [1.025, 9.971, 6.36], [6.911, 2.121, 12.087], [6.66, 10.376, 8.596], [6.28, 5.552, 6.432], [3.852, 8.416, 7.4], [5.303, 1.534, 5.344], [3.381, 3.003, 6.192], [5.571, 2.79, 7.77], [1.128, 8.597, 5.532], [0.333, 1.881, 12.979], [5.718, 0.02, 5.791], [2.946, 6.941, 5.441], [4.316, 2.756, 20.646], [6.485, 0.759, 20.455], [6.411, 9.18, 22.962], [4.243, 10.127, 12.348], [2.976, 0.647, 19.065], [6.408, 3.933, 22.964], [2.987, 9.103, 17.43], [8.161, 3.607, 24.775], [8.161, 8.858, 24.775], [4.659, 5.047, 23.257], [4.573, 6.742, 16.12], [1.19, 0.127, 21.189], [7.88, 3.507, 19.131], [9.91, 9.181, 22.959], [1.167, 1.164, 24.722], [8.159, 10.296, 23.249], [7.393, 8.616, 17.934], [7.731, 4.313, 15.513], [2.924, 7.022, 17.256], [9.913, 1.206, 22.768], [4.661, 1.164, 24.722], [2.907, 3.934, 22.964], [8.257, 2.08, 20.458], [3.493, 7.637, 12.393], [4.661, 10.295, 23.25], [9.801, 4.617, 18.791], [1.158, 3.605, 24.782], [4.738, 8.788, 14.257], [6.088, 9.527, 19.202], [6.41, 6.457, 22.773], [2.909, 7.711, 24.354], [8.143, 10.227, 21.098], [2.909, 2.458, 24.349], [4.135, 0.267, 14.588], [9.91, 2.46, 24.35], [4.326, 3.994, 18.455], [2.566, 1.562, 20.705], [1.155, 8.858, 24.776], [1.16, 5.045, 23.257], [9.852, 0.833, 20.699], [6.018, 3.258, 15.241], [2.912, 1.211, 22.762], [9.067, 7.659, 18.316], [2.676, 6.596, 20.436], [4.656, 3.605, 24.778], [10.225, 6.292, 17.601], [5.33, 2.663, 16.992], [9.913, 3.93, 22.963], [8.153, 1.168, 24.72], [6.307, 1.88, 18.763], [1.166, 6.417, 24.726], [1.159, 10.297, 23.249], [1.606, 6.31, 18.659], [2.914, 6.461, 22.77], [2.908, 9.185, 22.967], [9.909, 6.456, 22.772], [8.162, 6.416, 24.728], [8.6, 4.62, 20.971], [3.928, 9.395, 19.384], [6.408, 1.207, 22.763], [4.661, 8.854, 24.775], [6.411, 7.708, 24.354], [8.245, 10.311, 17.194], [1.006, 7.828, 16.48], [9.91, 7.713, 24.351], [4.614, 0.05, 21.056], [9.165, 2.087, 17.814], [6.408, 2.459, 24.347], [8.162, 5.046, 23.255], [4.66, 6.414, 24.732], [2.646, 8.51, 20.563], [0.689, 2.568, 20.476], [4.973, 0.831, 16.208], [6.525, 8.438, 16.09], [6.264, 4.28, 20.037], [10.292, 4.279, 20.552], [4.771, 4.045, 19.922], [6.09, 6.947, 16.213], [2.512, 4.03, 15.427], [7.105, 3.876, 17.331], [9.048, 3.088, 14.564], [3.419, 4.437, 14.115], [4.004, 3.455, 13.044], [4.085, 2.054, 13.534], [4.552, 8.706, 12.752], [1.237, 3.403, 14.821], [6.745, 6.077, 15.139], [4.153, 5.191, 20.783], [2.312, 10.202, 14.99], [4.015, 7.251, 18.901], [1.167, 5.313, 21.118], [0.109, 0.372, 16.553], [6.599, 6.672, 17.646], [9.315, 5.462, 16.135], [9.48, 0.63, 17.601], [1.488, 9.594, 16.458], [2.18, 5.319, 16.119], [3.292, 3.014, 16.192], [7.823, 4.743, 12.459]]}, "structure_after_r2SCAN": {"cell_angstrom": [10.5, 10.5, 30.0], "elements": "O Si O Si O O O O O O Si O Si O O O O Si O Si O O O Si O O Si O O O O Si Si Si O O Si O Si O O O O O O O Si Si Si O Si O Si Si O Si O O O O Si O Si Si O O O O O O Si O O Hf O O O O O O O Hf O O Hf O O Hf Hf Hf Hf O O O O O Hf O O O O O Hf O Hf Hf Hf O Hf O Hf Hf O O O Hf O Hf Hf O O O O Hf O O O O O O Hf O O Hf O O Hf O O Hf Hf O O O O O O Ti P P P O O O P O P O O O O O O O O O P Ti O O O", "tags": "100011000101101101011011100110011111000111001110001001111000010000000100112112122211122211122211212112212121122112112112212212222112221121122211111111111111111111111111111", "positions_angstrom": [[1.471, 3.553, 9.87], [8.499, 0.38, 6.441], [6.005, 5.307, 8.033], [9.253, 5.872, 6.976], [10.207, 10.512, 18.736], [6.748, 3.898, 10.16], [2.183, 1.842, 8.222], [8.112, 10.235, 7.884], [0.698, 2.908, 6.301], [6.147, 9.114, 9.469], [9.8, 2.844, 7.148], [9.6, 5.617, 10.544], [1.031, 2.065, 9.324], [5.594, 0.103, 7.415], [3.078, 3.493, 11.855], [9.17, 1.341, 11.082], [1.512, 9.627, 7.89], [6.84, 8.616, 10.847], [10.091, 1.973, 8.485], [9.09, 6.983, 9.827], [4.213, 4.029, 9.549], [7.318, 10.379, 5.429], [6.847, 1.1, 9.658], [2.853, 4.218, 10.396], [7.553, 9.919, 11.513], [7.854, 5.862, 6.144], [1.434, 7.113, 6.127], [10.4, 9.82, 12.359], [2.787, 8.278, 9.862], [1.994, 0.681, 5.861], [9.397, 4.352, 7.514], [10.34, 8.262, 11.912], [0.045, 0.843, 11.778], [10.534, 3.211, 13.791], [9.404, 7.103, 12.644], [5.964, 8.043, 12.068], [5.011, 2.874, 6.226], [5.503, 6.865, 5.926], [4.252, 7.87, 5.934], [7.62, 7.291, 10.403], [1.296, 7.617, 12.013], [1.085, 0.982, 10.522], [9.069, 6.907, 8.239], [4.816, 9.271, 5.218], [9.974, 8.254, 10.312], [2.611, 5.786, 10.618], [6.814, 3.717, 11.787], [2.5, 8.381, 8.282], [2.096, 2.129, 6.617], [8.59, 2.023, 6.418], [2.586, 7.298, 11.142], [5.71, 4.23, 5.645], [5.738, 3.947, 8.909], [9.367, 5.506, 12.168], [5.376, 4.116, 12.486], [7.611, 0.992, 11.09], [10.497, 4.565, 12.831], [1.685, 7.072, 7.746], [0.053, 6.23, 6.008], [9.991, 10.393, 6.135], [1.025, 9.971, 6.36], [6.966, 2.128, 12.057], [6.66, 10.376, 8.596], [6.28, 5.552, 6.432], [3.852, 8.416, 7.4], [5.303, 1.534, 5.344], [3.381, 3.003, 6.192], [5.571, 2.79, 7.77], [1.128, 8.597, 5.532], [0.45, 1.895, 12.915], [5.718, 0.02, 5.791], [2.946, 6.941, 5.441], [4.456, 2.642, 20.579], [6.663, 0.623, 20.38], [6.584, 9.033, 22.885], [4.339, 10.03, 12.227], [3.152, 0.546, 18.999], [6.581, 3.786, 22.886], [3.128, 9.022, 17.377], [8.334, 3.46, 24.697], [8.334, 8.711, 24.698], [4.832, 4.9, 23.18], [4.714, 6.709, 16.013], [1.354, -0.012, 21.093], [8.051, 3.418, 19.078], [10.082, 9.034, 22.881], [1.34, 1.018, 24.644], [8.332, 10.149, 23.171], [7.562, 8.536, 17.824], [7.854, 4.232, 15.537], [3.092, 6.964, 17.208], [10.086, 1.059, 22.69], [4.834, 1.018, 24.644], [3.08, 3.787, 22.887], [8.437, 1.919, 20.312], [3.711, 7.505, 12.292], [4.834, 10.148, 23.172], [9.971, 4.531, 18.732], [1.331, 3.458, 24.704], [4.816, 8.752, 14.215], [6.27, 9.444, 19.086], [6.583, 6.31, 22.695], [3.082, 7.564, 24.276], [8.314, 10.08, 21.009], [3.082, 2.311, 24.272], [4.236, 0.233, 14.557], [10.083, 2.313, 24.272], [4.47, 3.89, 18.399], [2.718, 1.437, 20.646], [1.328, 8.711, 24.698], [1.333, 4.898, 23.179], [10.015, 0.673, 20.632], [6.186, 3.112, 15.211], [3.085, 1.064, 22.684], [9.237, 7.591, 18.233], [2.843, 6.49, 20.382], [4.828, 3.458, 24.7], [10.392, 6.204, 17.551], [5.477, 2.562, 16.984], [10.086, 3.783, 22.885], [8.326, 1.021, 24.642], [6.448, 1.764, 18.677], [1.339, 6.27, 24.648], [1.331, 10.15, 23.171], [1.752, 6.261, 18.596], [3.087, 6.314, 22.692], [3.081, 9.038, 22.89], [10.082, 6.31, 22.694], [8.334, 6.27, 24.65], [8.752, 4.453, 20.887], [4.102, 9.297, 19.32], [6.581, 1.06, 22.686], [4.834, 8.707, 24.698], [6.584, 7.562, 24.276], [8.396, 10.228, 17.053], [1.15, 7.769, 16.395], [10.083, 7.566, 24.274], [4.791, -0.088, 20.976], [9.236, 2.058, 17.582], [6.581, 2.312, 24.27], [8.335, 4.9, 23.177], [4.833, 6.267, 24.654], [2.809, 8.402, 20.476], [0.849, 2.44, 20.401], [5.053, 0.731, 16.171], [6.731, 8.348, 15.933], [6.415, 4.13, 19.987], [10.472, 4.148, 20.496], [4.922, 3.924, 19.866], [6.238, 6.885, 16.103], [2.62, 3.956, 15.418], [7.175, 3.878, 17.335], [9.136, 3.036, 14.489], [3.524, 4.388, 14.108], [4.093, 3.43, 13.021], [4.2, 2.012, 13.453], [4.679, 8.648, 12.714], [1.341, 3.363, 14.787], [6.866, 5.96, 15.052], [4.322, 5.081, 20.711], [2.434, 10.139, 14.94], [4.195, 7.14, 18.828], [1.346, 5.184, 21.03], [0.237, 0.328, 16.401], [6.727, 6.623, 17.542], [9.47, 5.378, 16.08], [9.602, 0.602, 17.438], [1.615, 9.524, 16.422], [2.299, 5.239, 16.116], [3.401, 2.914, 16.138], [7.917, 4.739, 12.385]]}, "notes_on_the_results": {"note": "This is one small cell. Its step scatters from cell to cell by 0.6 to 1.2 V, depending on the layer, so only the mean of many is a prediction. A state's shares are as the DFT code divides it among the atoms, and another division would give other shares. In 32 of the 112 cells in the mean, cutting 3 bonds or fewer would part the two films. The other 80 have a mean shift of −0.44 ± 0.11 V."}, "run_times": ["melt and quench of 2 cells with the learned potential PET-MAD, 64 runs (171 atoms): 2,286 to 6,537 s each on 4 vCPUs (AMD EPYC, Intel Xeon).", "r²SCAN relaxation, 127 runs (171 atoms): 95 to 1,172 s each on 16 vCPUs (AMD EPYC, Intel Xeon).", "HSE06 single point, 3 runs (171 atoms): 509 to 821 s each on 16 vCPUs (AMD EPYC, Intel Xeon)."]}